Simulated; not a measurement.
{"formula": "BeAs2", "space_group": "C2/c", "property": "relaxed structure and formation energy", "method": {"name": "r²SCAN", "program": "dft", "known_error": "On compounds other than oxides and halides in our tests, it missed measured formation enthalpies by 0.06 eV per atom and volumes by 1.6% on average. Its competing phases and elements may have used one too. Put on one zero, their energies agreed within 0.13 meV per atom in nine of ten, but about one magnetic run in fifty ended in another state."}, "notes": ["A learned potential took the relaxation's first steps, and DFT finished it. No distortion of lower symmetry was looked for, except any that an order of spins or orbitals brings, so the crystal may be unstable against one.", "The hull is built from a list of measured and predicted phases of these elements, in the same method. Most of those were relaxed by a learned potential and then loosely by DFT, which in a few left the potential's cell as it was.", "A label such as Be1 counts that element's sites, in the structure's order.", "The formation energy is relative to hcp Be and black As (not its usual form)."], "caution": "Some of these results are doubtful; see the notes after them.", "structure": {"cell": {"a": 10.694, "b": 10.692, "c": 8.369, "beta": 108.61}, "sites": [["Be", "8f", 0.0826, 0.1862, 0.0755], ["Be", "8f", 0.17, 0.4389, 0.4242], ["As", "4e", 0, 0.0746, 0.25], ["As", "4e", 0, 0.5503, 0.25], ["As", "8f", 0.0798, 0.3125, 0.5705], ["As", "8f", 0.1691, 0.0627, 0.9273], ["As", "8f", 0.2381, 0.3122, 0.2504]], "relaxed_in": "r²SCAN", "before_relaxation": {"source": "a guess, made by putting other elements into another crystal's structure, and relaxing or resizing it with learned potentials", "space_group": "C2/c", "cell": {"a": 10.713, "b": 10.714, "c": 8.402, "beta": 108.57}, "sites": [["Be", "8f", 0.0834, 0.1862, 0.0761], ["Be", "8f", 0.1704, 0.4395, 0.4255], ["As", "4e", 0, 0.0746, 0.25], ["As", "4e", 0, 0.5501, 0.25], ["As", "8f", 0.079, 0.3125, 0.5698], ["As", "8f", 0.169, 0.0635, 0.9268], ["As", "8f", 0.2383, 0.3122, 0.2514]]}}, "values": {"formation_energy_eV_per_atom": -0.238, "energy_above_hull_meV_per_atom": 0, "cohesive_energy_eV_per_atom": 3.42, "band_gap_eV": 0.63, "gap_is_direct": true, "least_direct_gap_eV": 0.63, "density_g_per_cm3": 4.65, "volume_Å3_per_atom": 18.89, "magnetic_order": "none", "dimensions_of_bonding": 3, "is_polar": false, "nearest_neighbours_Å": {"Be–As": 2.21}, "neighbours": {"Be1 and Be2": "4 As at 2.21 to 2.27 Å [BeAs₄ tetrahedron, angles 105 to 117°]", "As1, As2, As3, As4 and As5": "2 Be at 2.21 to 2.27 Å and 2 As at 2.43 to 2.44 Å"}, "shortest_distances_of_other_pairs_Å": {"Be–Be": 3.74}, "lowest_mixture_of_other_formulas": [{"formula": "Be3As2", "space_group": "P-42_1m", "share_of_atoms": 0.556, "formation_energy_eV_per_atom": -0.183, "structure_is_from": "our own calculations"}, {"formula": "As", "share_of_atoms": 0.444}], "energy_above_that_mixture_meV_per_atom": -137}, "notes_on_the_results": {"notes": ["With a gap as narrow as this crystal's, r²SCAN can put the wrong valley lowest, as it does in Ge.", "Through its 4 As, each Be shares corners with 4 Be (Be–As–Be 116 to 118°).", "Another structure of this formula, one built by analogy with a form of ZnAs₂, in space group P2_1/c, lies 2 meV per atom above the crystal, which counts as a tie, and its volume is about 2% larger.", "The relaxed crystal is itself among the listed phases, one built by analogy with a form of BeP₂.", "No moments survive from a start with parallel spins.", "The band gap is direct, at Γ.", "At its size, the gap in r²SCAN is typically 20 to 40% too narrow, by our tests, and can be under half the real one."]}, "run_times": {"relaxation_and_ground_state": ["The learned potential PET-MAD, first guess at the structure, which DFT may not use (24 atoms): 13 s on 4 vCPUs (AMD EPYC).", "r²SCAN single point (24 atoms, 18 k-points, spin-polarised): 23 s on 4 vCPUs (AMD EPYC).", "r²SCAN single point (24 atoms, 100 k-points): 16 s on 16 vCPUs (AMD EPYC).", "r²SCAN relaxation (24 atoms, 45 k-points, 5 steps): 20 s on 16 vCPUs (Intel Xeon).", "r²SCAN single point with band energies, 2 runs (24 atoms, 48 k-points): 10 s (bands at 5 k-points) and 22 s (bands at 106 k-points) on 16 vCPUs (AMD EPYC).", "Together these used 21 vCPU-minutes."]}}